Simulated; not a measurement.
{"formula": "Bi4In2S9", "space_group": "P-3c1", "property": "lattice thermal conductivity", "of": {"temperature_K": 300}, "method": {"name": "the phonons' Boltzmann equation with three-phonon, four-phonon and isotope scattering, and wave-like tunnelling between branches, on forces from r²SCAN+rVV10", "program": "The DFT code, phono3py 4.13 and FourPhonon 1.3, with our own scripts for the force constants", "known_error": "In our test of r²SCAN near 300 K on 7 crystals with such strongly damped phonons, it was typically a factor of 1.4 from the measured value, and mostly too low."}, "notes": ["The crystal is taken as perfectly ordered, and any mixing of its elements on one kind of site, as in a solid solution, would usually lower the conductivity, and greatly if their masses differ widely.", "The conductivity is a mean over directions, for the perfect lattice as it is at 0 K, whether or not that survives to this temperature.", "The force constants were fitted to the forces in 48 randomly displaced supercells, with Born charges found by perturbation theory with r²SCAN.", "The strongest bonds set the cubic forces' share, which says little of a loosely held atom.", "The carriers' medians are weighted by the heat that each mode carries, and that of the free path needn't be the product of the other two. These medians follow whichever modes still carry the heat, so more scattering can raise them.", "Branches are counted from the lowest at each wavevector.", "The phonons' mesh has 147 wavevectors, and a listed mode's share of the heat is that of all its equivalent wavevectors together. The modes nearest Γ also stand for the longer waves that the mesh misses, so their shares, and those of the lowest frequencies, depend on the mesh.", "Tunnelling between branches is in the conductivity, and is left out of the shares of the heat and of the medians.", "An element's sites are numbered in the order in which the structure lists them.", "Wavevectors q are in the reciprocal axes of the conventional cell.", "The vibrations are calculated without spin–orbit coupling, which can shift them with such heavy atoms.", "The remaining notes are on the crystal's structure and ground state.", "The ground state's band edges weren't searched for again with spin–orbit coupling, so its gap with that may be too wide. The ground state's two gaps alone don't show whether spin–orbit coupling has inverted the bands.", "Without spin–orbit coupling, the gap in r²SCAN+rVV10 of a compound of Pb, Bi or Po can be far wider than the real one, as it is in PbTe and Bi₂Te₃.", "With spin–orbit coupling a gap in r²SCAN+rVV10 is usually too narrow, unless the bands are inverted, so it needn't be nearer the real one than the gap without."], "caution": "Some of these results are doubtful; see the notes after them.", "values": {"conductivity_W_per_m_K": 1.3, "conductivity_by_axis_W_per_m_K": {"a": 1.2, "b": 1.2, "c": 1.4}, "isotopically_pure_conductivity_W_per_m_K": 1.3, "conductivity_in_100_nm_grains_W_per_m_K": 1.1, "conductivity_by_axis_within_one_100_nm_grain_W_per_m_K": {"a": 1.0, "b": 1.0, "c": 1.1}, "frequency_below_which_heat_is_carried_in_100_nm_grains_cm-1": {"50%": 36, "90%": 141}, "percent_of_heat_by_the_lowest_three_branches_in_100_nm_grains": 39, "lattice_thermal_diffusivity_mm2_per_s": 0.84, "isochoric_heat_capacity_MJ_per_m3_K": 1.53, "heat_carriers": {"median_free_path_nm": 25, "median_speed_km_per_s": 1.6, "median_lifetime_ps": 12, "percent_of_heat_capacity_that_carries_half_the_heat": 0.61}, "frequency_below_which_heat_is_carried_cm-1": {"50%": 26, "90%": 102}, "percent_of_heat_by_frequency_cm-1": {"0 to 20": 32, "20 to 40": 35, "40 to 60": 10, "60 to 80": 10, "80 to 100": 3, "100 to 120": 1, "120 to 140": 1, "140 to 160": 1, "160 to 180": 1, "180 to 200": 2, "over 200": 4}, "percent_of_heat_by_branch": {"1": 24, "2": 16, "3": 11, "4": 4, "5": 5, "6": 2, "7 to 90": 38}, "modes_that_carry_the_most_heat": [{"branch": 1, "at": "q = (1/7, 0, 0)", "equivalent_wavevectors": 6, "frequency_cm-1": 14, "speed_km_per_s": 1.7, "lifetime_ps": 49, "percent_of_heat": 7.0}, {"branch": 3, "at": "q = (0, 0, 1/3)", "equivalent_wavevectors": 2, "frequency_cm-1": 23, "speed_km_per_s": 3.8, "lifetime_ps": 32, "percent_of_heat": 6.3}, {"branch": 1, "at": "q = (0, 1/7, 1/3)", "equivalent_wavevectors": 6, "frequency_cm-1": 17, "speed_km_per_s": 1.6, "lifetime_ps": 48, "percent_of_heat": 5.2}, {"branch": 2, "at": "q = (1/7, 0, 0)", "equivalent_wavevectors": 6, "frequency_cm-1": 16, "speed_km_per_s": 1.8, "lifetime_ps": 29, "percent_of_heat": 4.5}, {"branch": 2, "at": "q = (0, 1/7, 1/3)", "equivalent_wavevectors": 6, "frequency_cm-1": 17, "speed_km_per_s": 1.6, "lifetime_ps": 41, "percent_of_heat": 4.3}, {"branch": 7, "at": "q = (1/7, 0, 1/3)", "equivalent_wavevectors": 6, "frequency_cm-1": 40, "speed_km_per_s": 3.1, "lifetime_ps": 10, "percent_of_heat": 4.2}, {"branch": 1, "at": "q = (1/7, 0, 1/3)", "equivalent_wavevectors": 6, "frequency_cm-1": 17, "speed_km_per_s": 1.6, "lifetime_ps": 32, "percent_of_heat": 3.6}, {"branch": 5, "at": "q = (1/7, 0, 0)", "equivalent_wavevectors": 6, "frequency_cm-1": 33, "speed_km_per_s": 2.4, "lifetime_ps": 11, "percent_of_heat": 3.2}], "heat_capacity_weighted_anharmonic_linewidth_percent_of_frequency": 5.4, "cubic_forces_at_classical_thermal_displacements_percent_of_harmonic": 20, "four_phonon_percent_of_heat_carrying_phonons_scattering": 9, "tunnelling_percent_of_conductivity": 34}, "structure": {"cell": {"a": 6.896, "c": 18.559}, "sites": [["Bi", "4d", "1/3", "2/3", 0.02], ["Bi", "4d", "1/3", "2/3", 0.3137], ["In", "4c", 0, 0, 0.1509], ["S", "6f", 0.2833, 0, 0.25], ["S", "12g", 0.0316, 0.348, 0.9142]], "relaxed_in": "r²SCAN+rVV10", "starting_structure": "a calculated one from the Alexandria database"}, "ground_state": {"method": "r²SCAN+rVV10", "program": "dft", "energy_above_hull_meV_per_atom": 69, "magnetic_order": "none"}, "notes_on_the_results": {"notes": ["The conductivity would be 7% higher without four-phonon scattering, and unchanged in the relaxation-time approximation.", "Our own correction for the longest sound waves, which phono3py's mesh samples poorly, gives 12% of the conductivity.", "The grains' walls are taken to scatter every phonon. The conductivity in grains includes 0.44 W/(m K) of tunnelling, which was calculated again with the walls' scattering added to the modes' widths. The values by axis within one grain include tunnelling.", "Tunnelling isn't calculated again for the mean values without four-phonon scattering and with one isotope of each element, but is held at 0.44 W/(m K).", "By the fitted force constants, the lowest optical mode at Γ is 31 cm⁻¹, moving the atoms mostly perpendicular to c, with 74% of its kinetic energy on Bi (67% on Bi1), 14% on S (13% on S2) and 11% on In; and the lowest mode of the waves that double the cell, at A, is 18 cm⁻¹, moving the atoms mostly perpendicular to c, with 64% of its kinetic energy on Bi (34% on Bi1 and 30% on Bi2), 20% on S (14% on S2) and 17% on In. Under 40 cm⁻¹ the fit can be off by tens of cm⁻¹, and can hide a weak instability. A mode can be low because its atoms are heavy, so these shares needn't show which atom is held most loosely.", "At 300 K its phonons are strongly damped. Heat then also shifts their frequencies, which is left out, and can change the value by a third or more.", "A separate calculation of its harmonic spectrum, by frozen waves, found no imaginary mode at its own wavevectors."]}, "run_times": {"this_property": ["Drawing of randomly displaced supercells: 2 s on 4 vCPUs (AMD EPYC).", "r²SCAN+rVV10 single point, 52 runs: from 18 s (90 atoms, 3 k-points) to 1.9 min (150 atoms, 2×2×2 k-mesh) on 16 vCPUs (AMD EPYC), summing to 36 min.", "r²SCAN DFPT permittivity and Born charges with their ground state (30 atoms, 36 k-points, further k-points of its own for the field's response): 2.1 min on 16 vCPUs (Intel Xeon).", "phono3py and FourPhonon, phonon Boltzmann transport with three-phonon scattering and randomly sampled four-phonon processes, after a fit of force constants to given forces (30 atoms, 147 three-phonon q-points): 4.1 min on 16 vCPUs (AMD EPYC).", "Together these used 11 vCPU-hours."]}}